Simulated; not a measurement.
{"formula": "Ni4Pt5", "space_group": "C2/m", "property": "plasma frequency and Fermi velocity", "method": {"name": "r²SCAN", "program": "The DFT code and BoltzTraP2 26.3.1", "known_error": "In our tests on 28 metals, its plasma frequencies missed the measured ones by 13% in the median and were mostly too high, most of all in the magnets Fe and FeSn, at 1.7 and 2.6 times the measured."}, "notes": ["BoltzTraP2 interpolated the bands from 10226 irreducible k-points. The sums over the Fermi surface are at 300 K, without spin–orbit coupling. The plasma frequency is Drude's, unscreened. All electrons are taken to have one mean free path λ, which isn't calculated. Correlations that make electrons heavier are left out.", "These are the figures of the magnetic order that is given, and can change much with that order.", "The remaining notes are on the crystal's structure and ground state.", "r²SCAN can give a metal moments that are too large, or that the real one lacks, and can choose the wrong order."], "structure": {"cell": {"a": 8.441, "b": 3.76, "c": 8.034, "beta": 108.33}, "sites": [["Ni", "4i", 0.3346, 0, 0.1117], ["Ni", "4i", 0.3363, 0, 0.4435], ["Pt", "2a", 0, 0, 0], ["Pt", "4i", 0.0083, 0, 0.3397], ["Pt", "4i", 0.3227, 0, 0.7762]], "relaxed_in": "r²SCAN", "starting_structure": "a calculated one from the Alexandria database"}, "values": {"plasma_frequency_eV": 4.91, "rms_fermi_velocity_1e5_m_per_s": 3.41, "resistivity_times_mean_free_path_1e-16_ohm_m2": 8.68, "lowest_plasma_frequency_eV": 4.53, "highest_plasma_frequency_eV": 5.37, "resistivity_times_mean_free_path_along_best_axis_1e-16_ohm_m2": 7.52, "resistivity_times_mean_free_path_along_worst_axis_1e-16_ohm_m2": 9.5, "spin_polarisation_of_current_percent": 18}, "ground_state": {"method": "r²SCAN", "program": "dft", "energy_above_hull_meV_per_atom": 39, "magnetic_order": "ferromagnetic"}, "notes_on_the_results": {"notes": ["The plasma frequency is 5.37 eV at 6° from c, 4.80 at 6° from the normal to the bc plane and 4.53 along b, with a root mean square of 4.91.", "The resistivity times λ is 7.52 × 10⁻¹⁶ Ω m² along c, 9.32 normal to the bc plane and 9.50 along b, with a harmonic mean of 8.68.", "The mean plasma frequency is 3.77 eV for the majority spin and 3.15 eV for the minority spin, which add in squares. In these sums the two spins have 0.15 and 0.91 states per eV and atom, with root-mean-square velocities of 6.89 and 2.36 × 10⁵ m/s. With one relaxation time, the current's spin polarisation is 18%, in favour of the majority spin."]}, "run_times": {"this_property": ["r²SCAN single point with band energies, 42 runs (9 atoms, 784 k-points, spin-polarised): from 41 s (bands at 163 k-points) to 85 s (bands at 444 k-points) on 16 vCPUs (AMD EPYC), summing to 42 min.", "BoltzTraP2, band interpolation and Boltzmann transport, 3 runs (9 atoms): from 27 s (20 bands, 518 irreducible k-points) to 42 s (19 bands, 1,214 irreducible k-points) on 4 vCPUs (AMD EPYC), summing to 1.7 min.", "BoltzTraP2, band interpolation and Boltzmann transport, 2 runs (9 atoms, 20 bands): 65 s (3,989 irreducible k-points) and 5.5 min (10,226 irreducible k-points) on 32 vCPUs (AMD EPYC).", "Together these used 15 vCPU-hours."]}}